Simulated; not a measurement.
{"formula": "Dy6IrO12", "space_group": "R-3", "property": "magnetic ground state among collinear orders", "method": {"name": "r²SCAN", "program": "our DFT code", "known_error": "On insulators without a U in our tests, it told rightly whether a magnet has a net moment or is an antiferromagnet in 124 of 135, missed measured ordered moments by 0.4 μB on average, and gave an order to 9 of 22 that really have none. Its competing phases and elements may have used any of our builds. Put on one zero, their energies agreed within 0.13 meV per atom in nine of ten, but about one magnetic run in fifty ended in another state."}, "notes": ["The moments are spins alone, and a site's is that within a sphere whose radius is about 0.4 of its atom's shortest bond. That holds only a third to three quarters of a 4d or 5d ion's spin.", "A label such as O2 counts that element's sites, in the structure's order.", "The values with spin–orbit coupling rest on a further run, with no atom moved and the spins started along c. All the others leave it out. That run, and the one without it on the same k-points, are VASP's in r²SCAN, since our DFT code can't add it with our PAW files that hold 4f electrons in the core. VASP's hold them there too.", "Dy is calculated as trivalent, with its 4f electrons held in the core, so their moment and levels are left out. Its PAW file is pslibrary's, regenerated with an added f projector that was set by agreement with VASP.", "With spin–orbit coupling a gap in r²SCAN is usually too narrow, so it needn't be nearer the real one than the gap without.", "The ground state's values with spin–orbit coupling are our DFT code's without it, plus the changes that VASP finds in r²SCAN, since our DFT code can't add it with our PAW files that hold 4f electrons in the core.", "The magnetic orders were compared without spin–orbit coupling, which is strong on Ir, and can change which is lowest."], "caution": "Some of these results are doubtful; see the notes after them.", "structure": {"cell": {"a": 9.743, "c": 9.305}, "sites": [["Dy", "18f", 0.0431, 0.2554, 0.6437], ["Ir", "3a", 0, 0, 0], ["O", "18f", 0.0336, 0.2239, 0.4011], ["O", "18f", 0.0414, 0.1864, 0.8892]], "relaxed_in": "r²SCAN", "starting_structure": "a calculated one from the Alexandria database"}, "values": {"magnetic_order_without_4f_moments": "antiferromagnetic", "kind_of_order_is_decided_in_this_method": true, "net_moment_without_4f_moments_μB_per_formula_unit": 0.0, "site_moments_without_4f_moments_μB": {"Ir": [1.22, -1.22], "O2": [0.16, -0.16]}, "with_spin_orbit": {"sizes_of_spin_moments_without_4f_moments_μB": {"Ir": 1.15, "O": {"from": 0.0, "to": 0.16}}}, "without_it_on_the_same_k_points": {"sizes_of_spin_moments_without_4f_moments_μB": {"Ir": 1.23, "O": {"from": 0.0, "to": 0.17}}}, "list_of_orders": [{"order": "the ground state's order (spins opposed in 1/3 of the Ir–Ir pairs at 6.42 Å)", "energy_meV_per_magnetic_atom": -2.8}, {"order": "spins opposed in 2/3 of the Ir–Ir pairs at 6.42 Å", "energy_meV_per_magnetic_atom": -2.1}, {"order": "spins opposed in all of the Ir–Ir pairs at 6.42 Å", "energy_meV_per_magnetic_atom": -1.6}, {"order": "parallel spins", "energy_meV_per_magnetic_atom": 0}]}, "ground_state": {"method": "r²SCAN", "program": "our DFT code", "energy_above_hull_meV_per_atom": 0}, "notes_on_the_results": {"notes": ["By their coarse meshes of k-points, the list's energies can be several meV off.", "Spins are opposed in 1/3 of the Ir–Ir pairs at 6.42 Å and in 2/3 at 8.37 Å. The spins form alternating (101) layers, 6.3 Å apart. With its spins parallel, the net moment is 3.00 μB per formula unit, which counts the spin outside the spheres too.", "This is the lowest state found from five collinear starts. The list's distances and energies, per Ir, are from rougher runs with fewer k-points, on the structure relaxed from parallel spins. With the full k-points, and relaxed only where that promised a gain, this state lies 2.8 meV per Ir below parallel spins. Relaxing this order promised next to no gain, so its structure is the one to which the parallel start relaxed. The list leaves out the state without moments, which lies at +869.", "The ground state's band edges weren't searched for again with spin–orbit coupling, so its gap with that may be too wide.", "Without a U, the gap in r²SCAN of a compound with moments on an open d shell can be several times too narrow."]}}